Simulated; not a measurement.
{"formula": "SiC", "space_group": "P6_3mc", "property": "point defect", "of": {"defect": "Al on Si's site", "site": ["Si", "2a", 0, 0, 0]}, "method": {"name": "DD-RSH-CAM supercell at one k-point, with the atoms relaxed from where r²SCAN left them after a search in PBEsol, and corrected for its size", "program": "VASP 6.6.1, with our DFT code for the band gap and the permittivities, and pydefect 0.10.1 for the correction", "known_error": "Four deep acceptors' levels were 0.4 to 1.2 eV deeper than measured; those tests had no relaxation in the hybrid."}, "notes": ["Only the nearest neighbours are listed, so longer bonds may be left out. An element's sites are numbered in the order in which the structure lists them.", "The remaining notes are on the crystal's structure and ground state.", "The gap in r²SCAN is typically 20 to 30% too narrow, by our tests."], "caution": "Some of these results are doubtful; see the notes after them.", "values": {"host_band_gap_eV": 3.14, "stable_charges": [0, -1], "further_charges_may_be_stable": true, "transition_levels": [{"charges": "0/-1", "above_valence_band_eV": 0.69, "below_conduction_band_eV": 2.46}], "capture_of_a_carrier": {"charge_before": 0, "captures": "electron", "zero_phonon_line_eV": 2.46, "relaxation_energy_eV": 0.33, "mean_phonon_energy_meV": 87, "huang_rhys_factor": 3.8, "classical_barrier_to_nonradiative_capture_eV": 3.38, "emission_peak_if_radiative_eV": 2.12, "emission_width_at_300_K_eV": 0.42}}, "measured": ["Measured on SiC (6H, P63mc): defect level above the valence band 240 meV (for Al, acceptor, Si site).", "Measured on SiC (6H, P63mc): defect level above the valence band 0.27 eV (for Al, acceptor, thermal ionisation energy).", "Measured on SiC (6H, P63mc): defect level above the valence band 200 meV (for Al, acceptor, shallowest level).", "Measured on SiC (6H, P63mc): defect level above the valence band 0.249 eV (for Al, acceptor, one of several levels listed).", "Measured on SiC (6H, P63mc): defect level above the valence band 0.249 eV (for Al, acceptor).", "Measured on SiC (6H, P63mc): defect level above the valence band 220 meV (for Al, acceptor, average)."], "structure": {"cell": {"a": 3.078, "c": 15.106}, "sites": [["Si", "2a", 0, 0, 0], ["Si", "2b", "1/3", "2/3", 0.1668], ["Si", "2b", "1/3", "2/3", 0.8333], ["C", "2a", 0, 0, 0.3746], ["C", "2b", "1/3", "2/3", 0.0418], ["C", "2b", "1/3", "2/3", 0.7083]], "relaxed_in": "r²SCAN", "starting_structure": "a measured one from the Crystallography Open Database"}, "ground_state": {"method": "r²SCAN", "program": "our DFT code", "energy_above_hull_meV_per_atom": 0, "magnetic_order": "none"}, "notes_on_the_results": {"notes": ["Charges from +1 to −1 were calculated, in a supercell of 108 atoms whose images lie 9.2 Å apart. There, at one mean-value k-point, away from Γ, VASP relaxed 24 defect structures with PBEsol, and then, with r²SCAN, the best at each charge that the defect held. A relaxation stops, often at its first step in the second functional, once it is predicted to gain under 4 meV more in the first or 8 meV in the second, and that gain is counted. One that runs out of steps may have up to 50 meV left. The size correction (after Kumagai and Oba) uses a static permittivity of 9.8 to 10.2 by axis. Each of three sites of Si had its own search through the charges. The numbers here are for the site Si1, on which the defect costs least in r²SCAN, to within 0.05 eV, at a charge of 0.", "VASP then relaxed the perfect cell and four of the defect's structures in DD-RSH-CAM, on the same lattice. The perfect cell's atoms hardly moved. The valence-band top is the perfect cell's highest level, moved by r²SCAN's step from its k-point to the true top, and the gap of 3.1 eV is DD-RSH-CAM's by our DFT code. DD-RSH-CAM's share of exact exchange falls from 100% at short range to 15% at long range, which is the inverse of the crystal's electronic permittivity, and is half way between at 0.3 Å.", "With r²SCAN, VASP also ran the states that are stable or nearly so in a larger supercell, of 228 atoms whose images lie 13.4 Å apart, but at a charge of 0, a carrier that was held in the first cell didn't stay localised there. So they all keep the first cell's energies, of which that state's is less sure than usual.", "As the Fermi level rises through the gap, the defect's charge goes from 0 to −1. (0/−1) lies 0.69 eV above the valence-band top and 2.46 eV below the conduction-band bottom. No positive state was found to be stable in the gap (but no starting structure put a second hole into the first one's distortion).", "Counting from the valence-band top, the study from r²SCAN's energies, in HSE06's gap of 2.9 eV, has (0/−1) at 0.52 eV. That puts (0/−1) 2.39 eV below HSE06's conduction-band bottom. That study's energy at a charge of 0 isn't plain r²SCAN's, whose self-interaction tends to spread a carrier. The trapped hole's energy is taken from its orbital, as calculated in the same structure without that carrier. Not all of that study's levels are settled.", "At a charge of −1, it has 4 C at 1.97 Å, where Si had 4 C at 1.89 Å. At a charge of 0, with one unpaired electron, it has 4 C at 1.95 to 2.08 Å, where Si had 4 C at 1.89 Å.", "The defect's own relaxation in DD-RSH-CAM gained 0.05 eV at 0 and 0.00 eV at −1. With self-interaction taken out, the study in r²SCAN traps a hole 0.52 eV from the valence-band top, at a charge of 0. Methods can differ by half an eV or more on such a carrier, even on one structure.", "At a charge of 0 the defect can capture an electron from the conduction-band bottom, which frees 2.46 eV. The atoms then move, by 0.7 amu^½ Å in mass-weighted distance, and give 0.33 eV to phonons, so the emission peaks at 2.12 eV. Of that relaxation, 0.07 eV is the correction for the cell's size, mostly for the ions' polarisation beyond it. The motion and its forces are only those within the cell. By the forces that set off that motion, the phonons' mean energy is 87 meV, and so the Huang–Rhys factor is 3.8. That makes the band 0.40 eV wide at half its height in the cold, and 0.42 eV at 300 K. The two states' parabolas cross 3.4 eV up, which is the classical barrier to capture without light. Any error in DD-RSH-CAM's gap passes into these energies. Stiff modes rule the phonons' mean energy, so the Huang–Rhys factor is a lower bound. This hybrid's light wasn't checked against measurement.", "The levels on the other sites are only for information, and are from r²SCAN's energies, counted from HSE06's valence-band top. On Si3 it costs 0.03 eV more in mid-gap, and has (0/−1) at 0.57 eV. On Si2 it costs 0.04 eV more in mid-gap, and has (0/−1) at 0.58 eV.", "These further numbers aren't settled. A state at a charge of +1 isn't counted, since a carrier is held only weakly or loosely, and a distortion that wasn't calculated might trap it. If it is counted, then by DD-RSH-CAM's own states, at +1, 0 and −1, (+1/0) lies 0.01 eV above the valence-band top. The energy of so spread a hole depends on the cell. At its one k-point, the perfect crystal's highest filled level lies 0.24 eV below the valence-band top, and the hole gains up to 0.26 eV by exchange with itself.", "The remaining notes are on the crystal's structure and ground state.", "One structure of this formula that might lie lower, SiC (a second form in space group R3m, with 98 atoms in its primitive cell), went uncalculated, so the energy above the hull may be too low."]}, "run_times": {"this_property": ["Our DFT code, r²SCAN DFPT permittivity and Born charges with their ground state (12 atoms, 128 k-points, 128-point k-mesh for the density and further k-points of its own for the field's response): 18 s on 4 vCPUs (AMD EPYC 9R45).", "Our DFT code, RPA@r²SCAN dielectric matrix at one q-point with its ground state (12 atoms, 9 k-points, 1,113 empty bands, 150 eV screening cutoff): 16 s on 16 vCPUs (AMD EPYC).", "Our DFT code, DD-RSH-CAM single point (12 atoms, 128 k-points): 10 s on 16 vCPUs (AMD EPYC).", "Our DFT code, r²SCAN single point (12 atoms, 128 k-points): 3 s on 4 vCPUs (AMD EPYC).", "Our DFT code, HSE06 single point (12 atoms, 128 k-points): 12 s on 16 vCPUs (AMD EPYC).", "Our DFT code, r²SCAN single point with band energies (12 atoms, 200 k-points, bands at 4 k-points): 6 s on 4 vCPUs (AMD EPYC).", "Our DFT code, r²SCAN DFPT Γ-point phonons, permittivity and Born charges with their ground state (12 atoms, 128 k-points, 128-point k-mesh for the density and further k-points of its own for the field's response): 23 s on 16 vCPUs (AMD EPYC).", "pydefect, finite-size charge corrections, 41 runs: 2 to 7 s each on 4 vCPUs, summing to 2.4 min.", "Its runs, timed or not, include those on the perfect crystal, and the semilocal search for the defect's structures."]}}